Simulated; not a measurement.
{"formula": "Ti2CoIr2PdAl2", "space_group": "P-4m2", "property": "plasma frequency and Fermi velocity", "method": {"name": "r²SCAN", "program": "The DFT code and BoltzTraP2 26.3.1", "known_error": "In our tests on 28 metals, its plasma frequencies missed the measured ones by 13% in the median and were mostly too high, most of all in the magnets Fe and FeSn, at 1.7 and 2.6 times the measured."}, "notes": ["BoltzTraP2 interpolated the bands from 100 irreducible k-points. The sums over the Fermi surface are at 300 K, without spin–orbit coupling. The plasma frequency is Drude's, unscreened. All electrons are taken to have one mean free path λ, which isn't calculated. Correlations that make electrons heavier are left out.", "These are the figures of the magnetic order that is given, and can change much with that order.", "The remaining notes are on the crystal's structure and ground state.", "r²SCAN puts the magnetic metals Cr, Fe and Co too low in energy beside many of their compounds, so one that has been made can seem unstable, most of all where that element is among its competing phases.", "r²SCAN can give a metal moments that are too large, or that the real one lacks, and can choose the wrong order."], "values": {"plasma_frequency_eV": 3.52, "rms_fermi_velocity_1e5_m_per_s": 3.9, "resistivity_times_mean_free_path_1e-16_ohm_m2": 15.7, "lowest_plasma_frequency_eV": 3.37, "highest_plasma_frequency_eV": 3.8, "resistivity_times_mean_free_path_along_best_axis_1e-16_ohm_m2": 14.4, "resistivity_times_mean_free_path_along_worst_axis_1e-16_ohm_m2": 16.5}, "structure": {"cell": {"a": 4.272, "c": 6.155}, "sites": [["Ti", "2g", 0, 0.5, 0.2403], ["Co", "1a", 0, 0, 0], ["Ir", "1b", 0.5, 0.5, 0], ["Ir", "1d", 0, 0, 0.5], ["Pd", "1c", 0.5, 0.5, 0.5], ["Al", "2g", 0, 0.5, 0.7553]], "relaxed_in": "r²SCAN", "starting_structure": "a calculated one from the Open Quantum Materials Database"}, "ground_state": {"method": "r²SCAN", "program": "dft", "energy_above_hull_meV_per_atom": 14, "magnetic_order": "antiferromagnetic"}, "notes_on_the_results": {"notes": ["The plasma frequency is 3.37 eV in the ab plane and 3.80 along c, with a root mean square of 3.52. On their own k-mesh, these sums have 0.44 states per eV and atom at the Fermi level.", "The resistivity times λ is 16.5 × 10⁻¹⁶ Ω m² in the ab plane and 14.4 along c, with a harmonic mean of 15.7."]}, "run_times": {"this_property": ["r²SCAN single point with band energies, 3 runs (16 atoms, 384 k-points, spin-polarised): from 38 s (bands at 45 k-points) to 1.9 min (bands at 320 k-points) on 16 vCPUs (AMD EPYC), summing to 3.3 min.", "BoltzTraP2, band interpolation and Boltzmann transport, 2 runs (16 atoms, 18 bands): 7 s (45 irreducible k-points) and 7 s (100 irreducible k-points) on 4 vCPUs (AMD EPYC).", "Together these used 54 vCPU-minutes."]}}